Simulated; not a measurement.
{"formula": "MnSc2Se2S2", "space_group": "Cm", "property": "magnetocrystalline anisotropy and orbital moments", "method": {"name": "r²SCAN with spin–orbit coupling, in the projected form, by second variation", "program": "dft", "known_error": "On insulators with first-row d³ or high-spin d⁵ ions in our tests, it missed the measured anisotropy by up to 0.35 meV per magnetic atom. On eight of those in the DFT code, second variation missed by up to 0.13 meV, which was half of that crystal's measured value, and gave the wrong sign for one with a tiny anisotropy. r²SCAN has no unique form for spins that can tilt. On 60 random magnets with small cells, in the DFT code but with older PAW data and coarser k-meshes, the spin–orbit part in its multicollinear form, which we trust less, differed from the projected form's by a median of 21%, and had the other sign for 6. In the projected form, second variation came within 10% of self-consistent runs for 56 of the 58 of those that had both."}, "notes": ["These values belong to the calculated collinear order, which may well not be the real one, and another order would have others.", "The anisotropy is for 0 K, and includes the dipolar energy. We haven't tested the orbital moments against measurements.", "An element's sites are numbered as they come in the structure.", "The remaining notes are on the crystal's structure and ground state.", "r²SCAN can choose the wrong magnetic order, or give one to a crystal that really has none."], "caution": "Some of these results are doubtful; see the notes after them.", "structure": {"cell": {"a": 13.877, "b": 3.757, "c": 6.545, "beta": 117.58}, "sites": [["Mn", "2a", 0, 0, 0], ["Sc", "2a", 0.262, 0, 0.3071], ["Sc", "2a", 0.7312, 0, 0.7543], ["Se", "2a", 0.1135, 0, 0.4644], ["Se", "2a", 0.369, 0, 0.053], ["S", "2a", 0.6335, 0, 0.0099], ["S", "2a", 0.867, 0, 0.5789]], "relaxed_in": "r²SCAN", "starting_structure": "a calculated one, made by putting other elements into a structure from the Materials Project or the Crystallography Open Database and relaxing it with the learned potential PET-OMat"}, "values": {"anisotropy_constant_MJ_per_m3": 0.051, "anisotropy_energy_meV_per_magnetic_atom": 0.048, "easy_axis": "b", "hard_axis": "[0.96 0 1]", "direction_is_clear_of_the_known_error": false, "orbital_moments_μB": {"spins along b": {"Mn": 0.009}, "spins along [−0.02 0 1]": {"Mn": 0.009}}}, "ground_state": {"method": "r²SCAN", "program": "dft", "energy_above_hull_meV_per_atom": 32, "magnetic_order": "antiferromagnetic"}, "notes_on_the_results": {"notes": ["In the calculated order, spins are parallel out to 6.54 Å, and opposed in all of the Mn–Mn pairs at 7.19 Å and in all at 7.24 Å. The real crystal's pattern can be another.", "Spin–orbit coupling is added to the collinear state by second variation. In r²SCAN the spin moments within atomic spheres are Mn ±4.30, Se2 ±0.03, S1 ±0.04 μB. Without spin–orbit coupling, and on a rough k-mesh, the gap is about 1.2 eV.", "The easiest direction comes out as b. Spins along [−0.02 0 1] cost 0.048 meV per magnetic atom more, and along [0.96 0 1], the hardest, 0.164. The barrier between the first two is K = 0.051 MJ/m³. K is less than semilocal functionals usually miss by in an insulator, so which direction is easier isn't settled.", "In meV per magnetic atom, the energy along [−0.02 0 1] less that along b is made of −0.007 from spin–orbit coupling in second variation and +0.055 from the dipolar fields between the atoms (without a sample's shape). Half the change in each element's spin–orbit energy is Mn −0.005, Sc −0.001, Se +0.002, S −0.003. That splits what two elements cause together equally between them, and would add up to the first part if second order were exact.", "Orbital moments are means over a site's atoms, projected on orthogonalised (Löwdin) atomic orbitals, in second variation, and positive where parallel to the atom's spin.", "The dipolar part is summed over the spin density of the run without spin–orbit coupling. It leaves out each atom's field on itself, taking an atom to be all the points that lie nearest to it.", "In its projected form, r²SCAN sees the spin density only along the direction that is being tested, so a tilt of the spins away from that direction has no exchange field.", "The finest k-mesh has 240 points, with a smearing of 0.05 eV. The directions are compared by their free energies at that smearing. The PAW data and the cutoff, of 528 eV, are the defaults of the DFT code.", "The remaining notes are on the crystal's structure and ground state.", "Without a U, the gap in r²SCAN of a compound with moments on an open d shell can be several times too narrow."]}, "run_times": {"this_property": ["r²SCAN single point (14 atoms, 30 k-points, spin-polarised): 41 s on 4 vCPUs (Intel Xeon).", "NumPy and SciPy, dipolar sum over the spin density: 16 s on 4 vCPUs (Intel Xeon).", "r²SCAN single point with force-theorem magnetic anisotropy, continued from the converged state, 2 runs (14 atoms, 30 k-points, spin-polarised): 2.4 min and 8.2 min (240-point k-mesh for the non-self-consistent bands) on 4 vCPUs (Intel Xeon).", "Together these used 46 vCPU-minutes."]}}